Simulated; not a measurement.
{"formula": "KTlFe2I8", "space_group": "C2/m", "property": "magnetic ground state among collinear orders", "method": {"name": "r²SCAN+U+rVV10 (U = 2.5 eV on Fe)", "program": "dft", "known_error": "On oxides and halides with a U in our tests, it told rightly whether a magnet has a net moment or is an antiferromagnet in 158 of 184, missed measured ordered moments by 0.3 μB on average, and gave an order to 10 of 11 that really have none. Its competing phases and elements may have used any of our builds. Put on one zero, their energies agreed within 0.13 meV per atom in nine of ten, but about one magnetic run in fifty ended in another state."}, "notes": ["The moments are spins alone, and a site's is that within a sphere whose radius is about 0.4 of its atom's shortest bond.", "A label such as I2 counts that element's sites, in the structure's order.", "The values with spin–orbit coupling rest on a further run, with no atom moved and the spins started along c. All the others leave it out.", "In our tests on five chlorides and bromides, the gap in r²SCAN with a U was up to 1.5 eV too narrow.", "With spin–orbit coupling a gap in r²SCAN+U+rVV10 is usually too narrow, so it needn't be nearer the real one than the gap without."], "caution": "Some of these results are doubtful; see the notes after them.", "structure": {"cell": {"a": 12.707, "b": 9.512, "c": 8.775, "beta": 108.45}, "sites": [["K", "2a", 0, 0, 0], ["Tl", "2c", 0, 0, 0.5], ["Fe", "4i", 0.3692, 0, 0.1919], ["I", "4i", 0.2458, 0, 0.373], ["I", "4i", 0.2555, 0, 0.8959], ["I", "8j", 0.0034, 0.2899, 0.257]], "relaxed_in": "r²SCAN+U+rVV10 (U = 2.5 eV on Fe)", "starting_structure": "a calculated one from the Alexandria database"}, "values": {"magnetic_order": "antiferromagnetic", "kind_of_order_is_decided_in_this_method": true, "net_moment_μB_per_formula_unit": 0.0, "site_moments_μB": {"Fe": [3.82, -3.82], "I2": [0.12, -0.12], "I3": [0.11, -0.11], "I1": [0.1, -0.1]}, "with_spin_orbit": {"sizes_of_spin_moments_μB": {"Fe": 3.8}}, "without_it_on_the_same_k_points": {"sizes_of_spin_moments_μB": {"Fe": 3.82}}, "list_of_orders": [{"order": "the ground state's order (spins opposed in all of the Fe–Fe pairs at 5.38 Å, none at 5.43 Å and all at 6.06 Å)", "energy_meV_per_magnetic_atom": -24}, {"order": "spins opposed in none of the Fe–Fe pairs at 5.38 Å, all at 5.43 Å and none at 6.06 Å", "energy_meV_per_magnetic_atom": -20}, {"order": "spins opposed in none of the Fe–Fe pairs at 5.38 Å, none at 5.43 Å and all at 6.06 Å", "energy_meV_per_magnetic_atom": -17.6}, {"order": "spins opposed in all of the Fe–Fe pairs at 5.38 Å, all at 5.43 Å and all at 6.06 Å", "energy_meV_per_magnetic_atom": -12.2}, {"order": "parallel spins", "energy_meV_per_magnetic_atom": 0}]}, "ground_state": {"method": "r²SCAN+U+rVV10", "program": "dft", "energy_above_hull_meV_per_atom": 96}, "notes_on_the_results": {"notes": ["By their coarse meshes of k-points, the list's energies can be several meV off.", "The crystal's relaxation began in space group P-3m1 with 12 atoms in the primitive cell, and didn't keep that symmetry.", "Spins are opposed in all of the Fe–Fe pairs at 5.38 Å and in none at 5.43 Å.", "This is the lowest state found from 25 collinear starts. The list's distances and energies, per Fe, are from rougher runs with fewer k-points, on one structure close to the final one. With the two compared states relaxed and with the full k-points, this state lies 23 meV per Fe below parallel spins. The list leaves out further states, from −8.8 up.", "Parallel spins gain 193 meV per Fe by a distortion that changes the crystal's symmetry, to which an opposed order led, and the comparison allows for that.", "The ground state's band edges weren't searched for again with spin–orbit coupling, so its gap with that may be too wide."]}}